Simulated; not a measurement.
{"formula": "SnIrSe", "space_group": "P2_1/c", "property": "phonon spectrum", "method": {"name": "harmonic phonons by finite displacements in r²SCAN", "program": "The DFT code for the forces and phonopy 4.13 for the interpolation, with our own scripts for the force constants and sums", "known_error": "In our tests of r²SCAN on insulators without moments, the highest optical frequency at Γ, without any longitudinal shift, was typically 1.3% from the measured one (91 crystals) and the entropy at 298 K 1.2% (62), with nine in ten within about 6 and 4%, but one soft polar mode was 30% too low."}, "notes": ["The force constants are from frozen waves at 8 distinct wavevectors, on a superlattice that is at least 12 Å across.", "The LO–TO splitting is from Born charges and ε∞ found by perturbation theory with r²SCAN.", "The sums over the modes are given whether or not the crystal survives to each temperature, and leave out anharmonicity and thermal expansion.", "An instability between the calculated wavevectors could be missed, as could a weak one to a uniform strain.", "The Debye temperature is that of a Debye spectrum with the same mean frequency, and can lie far from the usual one, which rests on the sound waves.", "The dispersion's lines are in the reciprocal axes of the conventional cell, and run from Γ up to the wave that doubles the primitive cell. A point with * is interpolated, which is least sure for the lowest branches, and can make a real mode imaginary. At ζ = 0 the longitudinal modes have their shift for that direction.", "Wavevectors q are in the reciprocal axes of the conventional cell.", "The values leave out spin–orbit coupling."], "values": {"has_imaginary_modes": false, "highest_frequency_cm-1": 267, "optical_frequencies_at_gamma_cm-1": [84, 86, 102, 102, 103, 110, 131, 135, 136, 140, 140, 145, 148, 162, 162, 163, 168, 177, 179, 186, 193, 198, 199, 200, 201, 206, 207, 207, 222, 240, 252, 254, 267], "frequencies_at_zone_boundary_cm-1": {"q = (1/2, 0, 0)": [55, 65, 70, 71, 103, 113, 115, 117, 122, 122, 125, 125, 133, 135, 140, 141, 157, 159, 172, 174, 186, 188, 189, 191, 197, 200, 200, 207, 210, 211, 212, 217, 242, 254, 255, 262], "q = (0, 0, 1/2)": [62, 62, 67, 67, 107, 107, 114, 114, 116, 116, 127, 127, 140, 140, 142, 142, 161, 161, 176, 176, 182, 182, 192, 192, 196, 196, 203, 203, 206, 206, 217, 217, 248, 248, 259, 259], "q = (0, 1/2, 0)": [63, 63, 74, 74, 105, 105, 106, 106, 113, 113, 119, 119, 138, 138, 148, 148, 150, 150, 166, 166, 183, 183, 192, 192, 197, 197, 205, 205, 210, 210, 217, 217, 251, 251, 260, 260], "q = (1/2, 0, 1/2)": [76, 76, 84, 84, 100, 100, 110, 110, 120, 120, 128, 128, 134, 134, 144, 144, 151, 151, 167, 167, 181, 181, 187, 187, 198, 198, 203, 203, 206, 206, 218, 218, 250, 250, 259, 259], "q = (1/2, 1/2, 1/2)": [78, 78, 81, 81, 106, 106, 107, 107, 113, 113, 130, 130, 133, 133, 142, 142, 163, 163, 164, 164, 170, 170, 195, 195, 200, 200, 202, 202, 210, 210, 218, 218, 255, 255, 256, 256], "q = (1/2, 1/2, 0)": [84, 84, 93, 93, 97, 97, 104, 104, 115, 115, 121, 121, 133, 133, 142, 142, 161, 161, 173, 173, 184, 184, 195, 195, 197, 197, 206, 206, 209, 209, 216, 216, 251, 251, 258, 258], "q = (0, 1/2, 1/2)": [87, 87, 88, 88, 99, 99, 102, 102, 116, 116, 126, 126, 133, 133, 140, 140, 161, 161, 175, 175, 186, 186, 191, 191, 198, 198, 198, 198, 216, 216, 216, 216, 253, 253, 255, 255]}, "dispersion_cm-1": {"(ζ, 0, 0)": {"ζ = 0": [0, 0, 0, 84, 86, 102, 102, 103, 110, 132, 135, 136, 140, 140, 146, 148, 162, 162, 163, 173, 177, 186, 191, 198, 199, 200, 201, 204, 206, 207, 217, 222, 240, 252, 256, 267], "ζ = 1/4*": [33, 37, 67, 82, 87, 101, 101, 111, 113, 128, 131, 132, 138, 141, 150, 152, 152, 155, 168, 173, 183, 186, 192, 196, 198, 199, 200, 207, 207, 208, 214, 220, 241, 253, 255, 265], "ζ = 1/2": [55, 65, 70, 71, 103, 113, 115, 117, 122, 122, 125, 125, 133, 135, 140, 141, 157, 159, 172, 174, 186, 188, 189, 191, 197, 200, 200, 207, 210, 211, 212, 217, 242, 254, 255, 262]}, "(0, ζ, 0)": {"ζ = 0": [0, 0, 0, 84, 86, 102, 102, 103, 115, 131, 135, 138, 140, 140, 145, 148, 162, 162, 163, 168, 179, 186, 186, 193, 198, 199, 200, 203, 207, 207, 211, 222, 240, 254, 256, 267], "ζ = 1/4*": [32, 41, 63, 88, 91, 92, 102, 105, 109, 128, 128, 134, 138, 144, 144, 147, 155, 158, 163, 168, 181, 181, 192, 193, 197, 198, 203, 204, 205, 211, 213, 220, 244, 254, 256, 265], "ζ = 1/2": [63, 63, 74, 74, 105, 105, 106, 106, 113, 113, 119, 119, 138, 138, 148, 148, 150, 150, 166, 166, 183, 183, 192, 192, 197, 197, 205, 205, 210, 210, 217, 217, 251, 251, 260, 260]}, "(0, 0, ζ)": {"ζ = 0": [0, 0, 0, 84, 86, 102, 102, 103, 110, 133, 135, 136, 140, 140, 148, 148, 162, 162, 163, 176, 177, 186, 192, 198, 199, 200, 201, 206, 207, 207, 209, 222, 240, 252, 255, 267], "ζ = 1/4*": [35, 36, 65, 80, 84, 102, 105, 108, 114, 123, 132, 136, 140, 141, 150, 153, 156, 156, 169, 177, 179, 186, 191, 196, 197, 199, 202, 204, 206, 207, 212, 220, 243, 251, 256, 264], "ζ = 1/2": [62, 62, 67, 67, 107, 107, 114, 114, 116, 116, 127, 127, 140, 140, 142, 142, 161, 161, 176, 176, 182, 182, 192, 192, 196, 196, 203, 203, 206, 206, 217, 217, 248, 248, 259, 259]}}, "density_of_states": {"bin_width_cm-1": 20, "percent_of_modes": [0, 1, 2, 4, 9, 12, 12, 11, 9, 15, 16, 0, 10, 2]}, "mean_frequency_cm-1": 162, "mean_frequency_by_element_cm-1": {"Sn": 148, "Ir": 142, "Se": 196}, "debye_temperature_of_the_mean_frequency_K": 310, "widest_gap_cm-1": 18, "branch_groups": [{"branches": 32, "range_cm-1": [0, 222], "kinetic_energy_percent": {"Sn": 37, "Ir": 36, "Se": 27}}, {"branches": 4, "range_cm-1": [240, 267], "kinetic_energy_percent": {"Se": 84, "Ir": 14}}], "zero_point_energy_meV_per_atom": 30.1, "vibrational_free_energy_meV_per_atom": {"50 K": 30, "100 K": 26, "200 K": 8, "298 K": -22, "600 K": -156, "1000 K": -394}, "vibrational_entropy_J_per_K_mol_atoms": {"50 K": 2.9, "100 K": 10.8, "200 K": 24.4, "298 K": 33.5, "600 K": 50.4, "1000 K": 63.1}, "isochoric_heat_capacity_J_per_K_mol_atoms": {"50 K": 6.8, "100 K": 16.1, "200 K": 22.1, "298 K": 23.6, "600 K": 24.6, "1000 K": 24.8}, "isochoric_specific_heat_at_298_K_J_per_g_K": 0.182, "mean_on_site_force_constant_N_per_m": {"Sn": 168, "Ir": 255, "Se": 191}, "rms_displacement_along_one_axis_at_298_K_Å": {"Sn": 0.067, "Ir": 0.057, "Se": 0.064}, "rms_displacement_along_one_axis_at_0_K_Å": {"Sn": 0.033, "Ir": 0.027, "Se": 0.035}, "rms_displacement_by_axis_at_298_K_Å": {"Sn": {"a": 0.068, "b": 0.066, "c": 0.068}, "Ir": {"a": 0.057, "b": 0.057, "c": 0.058}, "Se": {"a": 0.064, "b": 0.062, "c": 0.063}}}, "structure": {"cell": {"a": 6.439, "b": 6.377, "c": 6.473, "beta": 113.08}, "sites": [["Sn", "4e", 0.142, 0.1392, 0.3804], ["Ir", "4e", 0.2891, 0.5062, 0.3026], ["Se", "4e", 0.3486, 0.6306, 0.6852]], "relaxed_in": "r²SCAN", "starting_structure": "a calculated one from the Alexandria database"}, "ground_state": {"method": "r²SCAN", "program": "dft", "energy_above_hull_meV_per_atom": 11, "magnetic_order": "none"}, "notes_on_the_results": {"notes": ["The optical frequencies at Γ are without the shift of the longitudinal modes, which takes none above the highest.", "The zone's boundary is listed only where a wave doubles the cell. The softest mode there has 51% of its kinetic energy on Ir, 25% on Se and 24% on Sn, and moves the atoms mostly along c.", "The remaining notes are on the crystal's structure and ground state.", "At its size, the gap in r²SCAN is typically 20 to 40% too narrow, by our tests, and can be under half the real one."]}, "run_times": {"this_property": ["r²SCAN single point, 82 runs: from 13 s (12 atoms, 256 k-points) to 2.8 min (24 atoms, 128 k-points) on 16 vCPUs, summing to 79 min.", "r²SCAN DFPT permittivity and Born charges with their ground state (12 atoms, 96 k-points, 490-point k-mesh for the density and further k-points of its own for the field's response): 10 s on one H100 GPU.", "phonopy, phonon spectrum and thermal properties from given force constants (12 atoms): 4 s on 4 vCPUs (AMD EPYC).", "phonopy, phonon density of states from given force constants (12 atoms): 2 s on 4 vCPUs (AMD EPYC).", "phonopy, phonon dispersion from given force constants (12 atoms): 2 s on 4 vCPUs (AMD EPYC).", "Together these used 21 vCPU-hours and 10 s of an H100."]}}